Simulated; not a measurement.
{"formula": "Cu8ZnAl2", "space_group": "P-1", "property": "plasma frequency and Fermi velocity", "method": {"name": "r²SCAN", "program": "The DFT code and BoltzTraP2 26.3.1", "known_error": "In our tests on 28 metals, its plasma frequencies missed the measured ones by 13% in the median and were mostly too high, most of all in the magnets Fe and FeSn, at 1.7 and 2.6 times the measured."}, "notes": ["BoltzTraP2 interpolated the bands from 13225 irreducible k-points. The sums over the Fermi surface are at 300 K, without spin–orbit coupling. The plasma frequency is Drude's, unscreened. All electrons are taken to have one mean free path λ, which isn't calculated. Correlations that make electrons heavier are left out."], "values": {"plasma_frequency_eV": 8.29, "rms_fermi_velocity_1e5_m_per_s": 10.7, "resistivity_times_mean_free_path_1e-16_ohm_m2": 7.91, "lowest_plasma_frequency_eV": 8.11, "highest_plasma_frequency_eV": 8.46, "resistivity_times_mean_free_path_along_best_axis_1e-16_ohm_m2": 7.63, "resistivity_times_mean_free_path_along_worst_axis_1e-16_ohm_m2": 8.21}, "structure": {"cell": {"a": 4.426, "b": 4.474, "c": 6.837, "alpha": 84.07, "beta": 91.66, "gamma": 81.37}, "sites": [["Cu", "2i", 0.0874, 0.4526, 0.1828], ["Cu", "2i", 0.1766, 0.9065, 0.3637], ["Cu", "2i", 0.2713, 0.3647, 0.545], ["Cu", "2i", 0.4562, 0.2732, 0.908], ["Zn", "1a", 0, 0, 0], ["Al", "2i", 0.3733, 0.8145, 0.7221]], "relaxed_in": "r²SCAN", "starting_structure": "a calculated one from the Alexandria database"}, "ground_state": {"method": "r²SCAN", "program": "dft", "energy_above_hull_meV_per_atom": 18, "magnetic_order": "none"}, "notes_on_the_results": {"notes": ["The plasma frequency is 8.46 eV at 21° from the normal to the bc plane, 8.30 at 17° from b and 8.11 at 20° from the normal to the ab plane, with a root mean square of 8.29. On their own k-mesh, these sums have 0.28 states per eV and atom at the Fermi level.", "The resistivity times λ is 7.63 × 10⁻¹⁶ Ω m² at 17° from the normal to the bc plane, 7.93 at 13° from b and 8.21 at 12° from c, with a harmonic mean of 7.91."]}, "run_times": {"this_property": ["r²SCAN single point with band energies, 33 runs (11 atoms, 360 k-points): from 17 s (bands at 826 k-points) to 31 s (bands at 827 k-points) on 16 vCPUs (AMD EPYC), summing to 14 min.", "BoltzTraP2, band interpolation and Boltzmann transport, 3 runs (11 atoms, 6 bands): from 13 s (282 irreducible k-points) to 40 s (2,143 irreducible k-points) on 4 vCPUs (AMD EPYC), summing to 69 s.", "BoltzTraP2, band interpolation and Boltzmann transport, 2 runs (11 atoms, 6 bands): 91 s (6,265 irreducible k-points) and 9.3 min (13,225 irreducible k-points) on 32 vCPUs (AMD EPYC).", "Together these used 9.6 vCPU-hours."]}}